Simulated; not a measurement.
{"formula": "NbB2", "space_group": "P6/mmm", "property": "a structure, formation energy and energy above competing phases from up to four learned potentials", "method": {"name": "a look by learned potentials, starting from the crystal as relaxed in r²SCAN", "program": "UPET 0.3.1; MACE 0.3.16; ASE 3.30", "run_in": "the learned potential PET-MAD", "as_run": ["Learned potentials relaxed the crystal again, with its symmetry kept, so the structure and all values here come from their relaxations and not from DFT's. They give no moments and no gap. This is PET-MAD's structure."], "in_general": "Up to four learned potentials, and not DFT, relax the crystal, its elements and its likeliest competing phases: PET-MAD 1.6 and PET-OMATPES, which learned r²SCAN, and PET-OMat and MACE-MPA-0, which learned PBE. The first that suits it gives the values. None has dispersion or tells magnetic orders apart. For nine in ten dense, nonmagnetic crystals, volume was within 1% of r²SCAN's, and energy above competing phases within 25 meV per atom. ASE relaxes each structure, and our own scripts compare their energies. A gas is taken as a solid, with a fixed correction to r²SCAN's gas in the potentials that learned that functional."}, "notes": ["potential | learned from | space group | volume (Å³ per atom) | formation energy (eV per atom) | height above the lowest mixture (meV per atom)", "Fixed settings of the potentials' relaxations of a crystal and its competing phases, unless a run says otherwise: BFGS moves the atoms and the cell together, in steps of up to 0.15 Å, until the forces are under 0.003 eV/Å or ten energies in a row lie within 0.04 meV per atom. It stops after 300 steps, or fewer in a cell of over 20 atoms, and has then settled only if its energy moved by under 2 meV per atom in the last fifth of those steps."], "structure": {"cell": {"a": 3.103, "c": 3.322}, "sites": [["Nb", "1a", 0, 0, 0], ["B", "2d", "1/3", "2/3", 0.5]], "relaxed_in": "r²SCAN", "starting_structure": "a calculated one from the Materials Project"}, "values": {"volume_in_a_learned_potential_at_its_own_relaxed_structure_in_Å³_per_atom": 9.33, "formation_energy_in_a_learned_potential_at_its_own_relaxed_structures_in_eV_per_atom": -0.777, "energy_above_competing_phases_in_a_learned_potential_at_its_own_relaxed_structures_in_meV_per_atom": -25}, "notes_on_the_results": {"notes": ["Learned potentials relaxed the crystal again, with its symmetry kept, so the structure and all values here come from their relaxations and not from DFT's. They give no moments and no gap. This is PET-MAD's structure.", "Relaxed NbB₂: space group P6/mmm, 3 atoms in the primitive cell, 9.33 Å³ per atom, 6.80 g/cm³", "{\"group\": \"P6/mmm\", \"cell\": {\"a\": 3.091, \"c\": 3.38}, \"sites\": [[\"Nb\", \"1a\", 0, 0, 0], [\"B\", \"2d\", \"1/3\", \"2/3\", 0.5]]}", "Neighbours: Nb has 12 B at 2.46 Å and 8 Nb (6 at 3.09 and 2 at 3.38 Å). B has 3 B at 1.78 Å and 6 Nb at 2.46 Å.", "PET-MAD | r²SCAN | P6/mmm | 9.33 | −0.777 | −25", "PET-OMATPES | r²SCAN | P6/mmm | 9.35 | −0.713 | −7", "PET-OMat | PBE | P6/mmm | 9.35 | −0.688 | −35", "MACE-MPA-0 | PBE | P6/mmm | 9.54 | −0.738 | −65", "Each potential's energies are on its own scale. It relaxed the elements too, and the listed phases that were likeliest to compete: 4 compounds of other formulas. In PET-MAD the energy above these competing phases is −25 meV per atom, which is the height above the mixture.", "In each potential, the lowest mixture is 63% Nb₅B₁₂ (from our own calculations, space group R-3m) and 37% Nb₂B₃ (from the Materials Project, space group Cmcm), by atoms.", "Relaxing the crystal took 5 steps in PET-MAD, 5 steps in PET-OMATPES (from PET-MAD's result), 6 steps in PET-OMat and 4 steps in MACE-MPA-0."]}, "run_times": {"this_calculation": ["The learned potentials MACE-MPA-0, PET-MAD, PET-OMat and PET-OMATPES, relaxation in each, 9 runs: from 13 s (3 atoms) to 29 s (11 atoms) on 4 vCPUs, summing to 3.5 min."]}}